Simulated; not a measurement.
{"formula": "C7H9ClN4O", "space_group": "P-1", "property": "orbital make-up of the electronic states", "method": {"name": "r²SCAN+rVV10, with Löwdin's projections of the states", "program": "our DFT code", "known_error": "In our tests on 61 crystals, our DFT code and VASP agreed within 0.05 eV on a centre and 1 point on a share nine times in ten, but another choice of orbitals often changes a share by 10 to 60% of itself, and typically moves a centre by 0.1 eV, or by 0.3 for an early metal's d and 0.7 for a metal's p."}, "notes": ["Our DFT code projects the states on free atoms' orbitals, made orthogonal by Löwdin's method, and our own script averages over energy, so counts and shares are approximate.", "A shell's centre is the mean energy of the middle 80% of its filled states, over all its element's atoms, and its marks are the means around their 10% and 90% points. Its count includes its share of the bonds, so a formally empty shell has one too.", "What a shell has below the lowest energy that is counted, as in the 2s bands of N, O and F, is left out, so its count can be short.", "Energies are from the valence-band top, and states are counted down to −12 eV. A shell may have gaps between its marks, so its centre is a mean and needn't be a level. Weight in a distant band can pull a mark far out, and the centre too.", "The shares of the highest filled and the lowest empty state are means over any states that are degenerate with them. Those within 0.3 eV can differ, since a flatter band nearby can outweigh that state.", "The rest of the states lies in shells that aren't named, such as most elements' outer s, or in no orbital, as between the atoms.", "The remaining notes are on the crystal's structure and ground state.", "In a crystal of molecules, the gap in r²SCAN+rVV10 was typically 35 to 45% narrower than by G₀W₀ in our tests."], "values": {"filled_shells": {"C 2p": {"electrons_per_atom": 2.4, "centre_eV": -5.49, "lower_mark_eV": -9.1, "upper_mark_eV": -2.2}, "H 1s": {"electrons_per_atom": 0.6, "centre_eV": -5.77, "lower_mark_eV": -9.7, "upper_mark_eV": -2.7}, "O 2p": {"electrons_per_atom": 4.7, "centre_eV": -2.94, "lower_mark_eV": -6.6, "upper_mark_eV": -1.1}, "N 2p": {"electrons_per_atom": 3.5, "centre_eV": -5.09, "lower_mark_eV": -9.7, "upper_mark_eV": -0.8}, "Cl 3p": {"electrons_per_atom": 5.7, "centre_eV": -0.6, "lower_mark_eV": -1.2, "upper_mark_eV": -0.2}}, "shares_within_0.3_eV_of_the_valence_band_top_percent": {"Cl 3p": 36, "N 2p": 35, "C 2p": 18, "H 1s": 6, "O 2p": 2, "the rest": 2}, "shares_within_0.3_eV_of_the_conduction_band_bottom_percent": {"C 2p": 62, "N 2p": 29, "O 2p": 3, "H 1s": 1, "the rest": 4}, "shares_of_the_highest_filled_state_percent": {"Cl 3p": 46, "N 2p": 28, "C 2p": 16, "H 1s": 6, "O 2p": 2, "the rest": 1}, "shares_of_the_lowest_empty_state_percent": {"C 2p": 63, "N 2p": 30, "O 2p": 2, "H 1s": 1, "the rest": 4}}, "structure": {"cell": {"a": 4.674, "b": 8.167, "c": 11.425, "alpha": 104.48, "beta": 94.71, "gamma": 103.41}, "sites": [["C", "2i", 0.0389, 0.159, 0.2895], ["C", "2i", 0.0998, 0.013, 0.3356], ["C", "2i", 0.1189, 0.1784, 0.1765], ["C", "2i", 0.0984, 0.5978, 0.8154], ["C", "2i", 0.1059, 0.7249, 0.6516], ["C", "2i", 0.192, 0.471, 0.8723], ["C", "2i", 0.3779, 0.9516, 0.1595], ["H", "2i", -0.0014, 0.3865, 0.8941], ["H", "2i", 0.1082, 0.0876, 0.6727], ["H", "2i", 0.178, 0.7219, 0.5632], ["H", "2i", 0.196, 0.0633, 0.4323], ["H", "2i", 0.286, 0.5172, 0.6614], ["H", "2i", 0.3382, 0.0926, 0.033], ["H", "2i", 0.3338, 0.545, 0.959], ["H", "2i", 0.312, 0.3921, 0.8145], ["H", "2i", 0.3793, 0.8413, 0.2989], ["O", "2i", 0.4633, 0.131, 0.8988], ["N", "2i", 0.0507, 0.2975, 0.1254], ["N", "2i", 0.1755, 0.6069, 0.7057], ["N", "2i", 0.2742, 0.0734, 0.1142], ["N", "2i", 0.3082, 0.9348, 0.2676], ["Cl", "2i", 0.4896, 0.6685, 0.4006]], "relaxed_in": "r²SCAN+rVV10", "starting_structure": "a measured one from the Crystallography Open Database"}, "ground_state": {"method": "r²SCAN+rVV10", "program": "our DFT code", "energy_above_hull_meV_per_atom": 141, "magnetic_order": "none"}, "notes_on_the_results": {"notes": ["The remaining notes are on the crystal's structure and ground state.", "Its volume ends 7% smaller than in the measured structure from which it began. The calculation leaves out thermal and zero-point expansion."]}, "run_times": {"this_property": ["Our DFT code, r²SCAN+rVV10 single point with density of states (44 atoms, 72 k-points, 520-point k-mesh for the density of states): 86 s on 16 vCPUs (AMD EPYC)."]}}